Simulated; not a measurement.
{"formula": "BaBPO5", "space_group": "P3_221", "property": "point defect", "of": {"defect": "La on Ba's site"}, "method": {"name": "r²SCAN supercell at one k-point, searched from several starting structures in PBEsol, corrected for its size, and set against HSE06's band edges", "program": "VASP 6.6.1, with our DFT code for the band edges and the permittivity, and pydefect 0.10.1 for the correction"}, "notes": ["This La has its usual valence at a charge of +1, so at −1 and −2 the last electrons may be trapped on the host's atoms beside it. Only the nearest neighbours are listed, so longer bonds may be left out.", "The remaining notes are on the crystal's structure and ground state.", "The gap in r²SCAN is typically 20 to 30% too narrow, by our tests."], "caution": "Some of these results are doubtful; see the notes after them.", "structure": {"cell": {"a": 7.136, "c": 6.996}, "sites": [["Ba", "3a", 0.3939, 0, "2/3"], ["B", "3a", 0.9069, 0, "2/3"], ["P", "3b", 0.3891, 0, "1/6"], ["O", "3b", 0.9596, 0, "1/6"], ["O", "6c", 0.1391, 0.3216, 0.9633], ["O", "6c", 0.1433, 0.5702, 0.7006]], "relaxed_in": "r²SCAN", "starting_structure": "a measured one from the Crystallography Open Database"}, "values": {"stable_charges": null, "transition_levels": null}, "ground_state": {"method": "r²SCAN", "program": "our DFT code", "energy_above_hull_meV_per_atom": 0, "magnetic_order": "none"}, "notes_on_the_results": {"notes": ["Charges from +1 to −3 were calculated, in a supercell of 72 atoms whose images lie 10.0 Å apart. There, at one mean-value k-point, away from Γ, VASP relaxed 19 defect structures with PBEsol, and then, with r²SCAN, the best at each charge that the defect held. A relaxation stops, often at its first step in the second functional, once it is predicted to gain under 4 meV more in the first or 8 meV in the second, and that gain is counted. One that runs out of steps may have up to 50 meV left. The size correction (after Kumagai and Oba) uses a static permittivity of 7.8.", "The band edges are HSE06's, by our DFT code, 7.5 eV apart. Aligned by the mean electrostatic potential, HSE06's valence-band top lies 0.85 eV below r²SCAN's, and its conduction-band bottom 0.31 eV above r²SCAN's, whose gap is 6.37 eV with the supercell's settings. Unless it is said below, a deep level stays put while those edges move, so its depth changes by that edge's shift.", "The defect's levels aren't settled, since at a charge of −3 the whole cell rearranged. Started from the same rearrangement, the perfect supercell gains nothing that matters in PBEsol, so the rearrangement is the defect's own, and reaches too far for this cell.", "The study goes on without counting those runs of the defect, so none of the numbers below is settled. That leaves no calculated state at a charge of −3, though one there may be stable. It may lie far lower, so any formation energy below may be far too high, and any charge beyond those that were calculated is a guess. As the Fermi level rises through the gap, the defect's charge goes from +1 to −1, then −2. (+1/−1) lies 5.40 eV above the valence-band top and 2.13 eV below the conduction-band bottom. It takes more than one electron at once (negative U), and there the charge 0 lies 0.74 eV higher. (−1/−2) lies 6.04 eV above the valence-band top and 1.49 eV below the conduction-band bottom. A missing state could only deepen the donor level.", "At a charge of +1, it has 10 O at 2.56 to 2.99 Å, where Ba had 10 O at 2.68 to 2.92 Å. At a charge of −1, it has 10 O at 2.57 to 3.12 Å and 1 P at 2.87 Å, where Ba had 10 O at 2.68 to 2.92 Å, and one P atom has moved 0.9 Å towards the defect's site. At a charge of −2, with one unpaired electron and 60% of the atoms' spin on one P and one La, it has 8 O at 2.23 to 2.99 Å, where Ba had 10 O at 2.68 to 2.92 Å (of which 2 O are now 3.18 to 3.35 Å away), and lies 0.5 Å off the site, and one P atom has moved 1.4 Å off its site.", "Formation energy, not settled: 0.97 eV with the Fermi level in mid-gap (−2.79 eV at the valence-band top and −1.01 eV at the conduction-band bottom), under the conditions of growth that favour the defect most, with chemical potentials, counted from the elements at 0 K, of −5.75 eV for La and −4.56 eV for Ba, in equilibrium with elemental P, solid BaB₈O₁₃, solid Ba₂B₁₀O₁₇ from the Materials Project and solid LaPO₄ from the Materials Project. Where the energy is below zero, the defect would form until it had moved the Fermi level.", "At a charge of −2 the defect can capture a hole from the valence-band top, which frees 6.04 eV. Its luminescence isn't settled, since its levels aren't, so these numbers are only for information. The atoms then move, by 7.5 amu^½ Å in mass-weighted distance, and give 2.07 eV to phonons, so the emission peaks at 3.97 eV. Of that relaxation, 0.41 eV is the correction for the cell's size, mostly for the ions' polarisation beyond it. The motion and its forces are only those within the cell. By the forces that set off that motion, the phonons' mean energy is 51 meV, and so the Huang–Rhys factor is 41. That makes the band 0.76 eV wide at half its height in the cold, and 0.88 eV at 300 K. The two states' parabolas cross 1.9 eV up, which is the classical barrier to capture without light. Any error in HSE06's gap passes into these energies.", "At a charge of −3 at least one starting structure didn't settle, or rearranged the whole cell, and is left out. Where La has a partly filled d or f shell, its levels are less sure, since r²SCAN misplaces such a shell.", "These further numbers aren't settled. A state at a charge of −3 isn't counted, since the whole cell rearranged. If it is counted, then by r²SCAN's own states, at +1, 0, −1, −2 and −3, (−1/−3) lies 2.09 eV below the conduction-band bottom."], "on_the_method": {"known_error": "Twenty donors' levels were 0.15 eV from measured ones on average, but the seven deeper than 0.1 eV were 0.4 off and the worst 1.4; formation energies were 0.5 eV off for Schottky and Frenkel pairs, nearly all in halides, and a like calculation of neutral oxygen vacancies was 0.8 eV off."}}, "run_times": {"this_property": ["Our DFT code, r²SCAN single point (24 atoms, 48 k-points): 18 s on 4 vCPUs (Intel Xeon Platinum 8375C).", "Our DFT code, HSE06 single point (24 atoms, 18 k-points): 37 s on 16 vCPUs (AMD EPYC).", "Our DFT code, r²SCAN single point with band energies (24 atoms, 80 k-points, bands at 4 k-points): 21 s on 4 vCPUs (Intel Xeon 6975P-C).", "Our DFT code, r²SCAN DFPT Γ-point phonons, permittivity and Born charges with their ground state (24 atoms, 48 k-points, further k-points of its own for the field's response): 55 s on 16 vCPUs (AMD EPYC).", "pydefect, finite-size charge corrections, 25 runs: 2 to 4 s each on 4 vCPUs, summing to 67 s.", "Its runs, timed or not, include those on the perfect crystal, and any on an element, but not those behind its hull of competing phases."]}}